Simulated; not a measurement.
{"formula": "Zr3GaN", "space_group": "Cmcm", "property": "surface energy and work function", "of": {"face": "(1 3 0)", "termination": "Ga, with Zr at 0.22 Å beneath it as cut"}, "method": {"name": "r²SCAN on a slab", "program": "dft", "known_error": "In our r²SCAN tests, work functions were 0.2 eV too low on average and up to 0.7 (37 faces of 16 crystals), and five elements' mean surface energies within 21% of measurement; compounds' are untested."}, "notes": ["The surface stress is rough: in our test on one face of a metal, it went from 0.8 to 1.9 N/m with the mesh and the thickness.", "The cut breaks 26.6 Zr–Zr (3.02 to 3.40 Å), 11.8 Zr–Ga (2.81 to 3.46 Å) and 5.9 Zr–N (2.27 Å) bonds per nm², for the two new faces together.", "The slab is bare and stoichiometric. A learned potential (PET-OMat) chose its cut and starting positions, from which r²SCAN relaxed it. A reconstruction may have been missed, and no other thickness was tried."], "values": {"surface_energy_J_per_m2": 1.77, "work_function_eV": 3.77, "tensile_surface_stress_averaged_over_directions_N_per_m": 2.2, "outer_atoms_move_out_from_slab_middle_A": {"Ga": 0.02}}, "structure": {"cell": {"a": 3.399, "b": 11.408, "c": 8.849}, "sites": [["Zr", "4c", 0, 0.0509, 0.25], ["Zr", "8f", 0, 0.3729, 0.0471], ["Ga", "4c", 0, 0.7472, 0.25], ["N", "4a", 0, 0, 0]], "relaxed_in": "r²SCAN", "starting_structure": "a calculated one, made by putting other elements into a structure from the Materials Project or the Crystallography Open Database and relaxing it with the learned potential PET-OMat", "slab": {"atoms": 50, "thickness_A": 12.7, "surface_cell": {"a": 7.65, "b": 8.85, "gamma": 90.0}}}, "ground_state": {"method": "r²SCAN", "program": "dft", "energy_above_hull_meV_per_atom": 0, "magnetic_order": "none"}, "run_times": {"this_property": ["The learned potential PET-OMat, first guess at the structure, which DFT may not use (10 atoms): 11 s on 4 vCPUs (AMD EPYC).", "The learned potential PET-OMat, screening and relaxations of candidate slabs, 3 runs (at most 112 atoms): from 32 s (1 face) to 3.6 min (14 faces) on 16 vCPUs (AMD EPYC), summing to 5.0 min.", "r²SCAN relaxation in a fixed cell, 2 runs (cell with vacuum, 5 steps): 55 s (50 atoms, 25 k-points) and 56 s (20 atoms, 121 k-points) on 16 vCPUs (AMD EPYC).", "r²SCAN relaxation in a fixed cell (30 atoms, 55 k-points, cell with vacuum, 5 steps): 74 s on 4 vCPUs (AMD EPYC 9R45).", "r²SCAN single point, 5 runs: from 18 s (10 atoms, 2,048 k-points) to 61 s (50 atoms, 56 k-points, cell with vacuum) on 16 vCPUs (AMD EPYC), summing to 3.3 min.", "r²SCAN single point (10 atoms, 1,456 k-points): 84 s on 4 vCPUs (Intel Xeon Platinum 8488C).", "r²SCAN relaxation in a fixed cell (60 atoms, 33 k-points, cell with vacuum, 6 steps): 2.1 min on 16 vCPUs (Intel Xeon).", "r²SCAN single point, 2 runs: 56 s (60 atoms, 64 k-points, cell with vacuum) and 86 s (20 atoms, 768 k-points) on 16 vCPUs.", "Together these used 4.1 vCPU-hours.", "These runs were for 4 cuts of its faces together."]}}